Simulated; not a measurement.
{"formula": "RhPt2Au", "space_group": "P4mm", "property": "magnetic ground state among collinear orders", "method": {"name": "r²SCAN", "program": "dft", "known_error": "On metals with no moment on V to Ni or in an f shell in our tests, it told rightly whether a magnet has a net moment or is an antiferromagnet in 4 of 7, gave moments to 7 of 18 that have no magnetic order, and made weak magnets' moments several times too large. Its competing phases and elements may have used any of our builds. Put on one zero, their energies agreed within 0.13 meV per atom in nine of ten, but about one magnetic run in fifty ended in another state."}, "notes": ["The moments are spins alone, and a site's is that within a sphere whose radius is about 0.4 of its atom's shortest bond.", "A label such as Pt1 counts that element's sites, in the structure's order.", "The values with spin–orbit coupling rest on a further run, with no atom moved and the spins started along c. All the others leave it out.", "The magnetic orders were compared without spin–orbit coupling, which is strong on Rh, and can change which is lowest.", "r²SCAN can give a metal moments that are too large, or that the real one lacks, and can choose the wrong order."], "caution": "Some of these results are doubtful; see the notes after them.", "values": {"magnetic_order": "ferromagnetic", "kind_of_order_is_decided_in_this_method": true, "net_moment_μB_per_formula_unit": 1.85, "magnetisation_T": 0.35, "site_moments_μB": {"Rh": 1.11, "Pt1": 0.24, "Pt2": 0.48, "Au": 0.06}, "spin_polarisation_at_fermi_level_percent": -9, "with_spin_orbit": {"sizes_of_spin_moments_μB": {"Rh": 0.97, "Pt": {"from": 0.19, "to": 0.38}}, "net_spin_moment_μB_per_formula_unit": 1.55}, "without_it_on_the_same_k_points": {"sizes_of_spin_moments_μB": {"Rh": 1.1, "Pt": {"from": 0.23, "to": 0.47}}, "net_spin_moment_μB_per_formula_unit": 1.82}, "list_of_orders": [{"order": "parallel spins", "energy_meV_per_magnetic_atom": 0}, {"order": "spins opposed in none of the Rh–Rh pairs at 2.79 Å, none at 3.94 Å and all of the Pt2–Rh pairs at 6.44 Å", "energy_meV_per_magnetic_atom": 13.5}, {"order": "spins opposed in half of the Rh–Rh pairs at 2.79 Å and half at 3.94 Å (0.4 μB on Rh and 0.1 μB on Pt)", "energy_meV_per_magnetic_atom": 72}]}, "structure": {"cell": {"a": 2.789, "c": 7.99}, "sites": [["Rh", "1a", 0, 0, 0], ["Pt", "1a", 0, 0, 0.4816], ["Pt", "1b", 0.5, 0.5, 0.2326], ["Au", "1b", 0.5, 0.5, 0.7446]], "relaxed_in": "r²SCAN", "starting_structure": "a calculated one from the Alexandria database"}, "ground_state": {"method": "r²SCAN", "program": "dft", "energy_above_hull_meV_per_atom": 71}, "notes_on_the_results": {"notes": ["By their coarse meshes of k-points, the list's energies can be several meV off.", "The polarisation is averaged over about 0.1 eV, and is negative since it favours the minority spin.", "This is the lowest state found from 11 collinear starts. The list's distances and energies, per Rh, are from rougher runs with fewer k-points, on the structure relaxed from parallel spins. With the full k-points, and relaxed only where that promised a gain, the best other state lies 10.7 meV per Rh higher. The list leaves out further states, from +74 up."]}}